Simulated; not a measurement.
{"formula": "FeAl2", "space_group": "I4/mmm", "property": "magnetic ordering temperature, exchange couplings and magnons", "method": {"name": "r²SCAN linear response, with a classical Monte Carlo", "program": "The DFT code and UppASD 6.0.2"}, "notes": ["The spins are turned slightly, with all the electrons free to relax, and the energy is mapped on E = −Σ J e·e over pairs of unit vectors, so a positive J favours parallel spins.", "The model leaves out anisotropy, which can hold a collinear order against a small gain.", "The Curie–Weiss temperature is much rougher than an ordering temperature, and can have the wrong sign where couplings compete.", "A coupling's neighbours are the number of such pairs that an atom of its first site has, on average.", "The remaining notes are on the crystal's structure and ground state.", "r²SCAN can give a metal moments that are too large, or that the real one lacks, and can choose the wrong order."], "caution": "Some of these results are doubtful; see the notes after them.", "values": {"neel_temperature_K": null, "mean_field_temperature_K": null, "curie_weiss_temperature_K": -1490, "model_keeps_the_order": false, "magnon_bandwidth_meV": null, "mean_spins_by_hirshfeld_partitioning_μB": {"Fe": 0.95}, "chief_couplings": [{"pair": "Fe–Fe", "distance_Å": 3.0, "neighbours": 4, "spins": "opposed", "J_meV": -53.0}, {"pair": "Fe–Fe", "distance_Å": 4.24, "neighbours": 4, "spins": "parallel", "J_meV": -11.2}, {"pair": "Fe–Fe", "distance_Å": 4.72, "neighbours": 8, "spins": "half opposed", "J_meV": -4.4}, {"pair": "Fe–Fe", "distance_Å": 6.0, "neighbours": 4, "spins": "parallel", "J_meV": -3.9}, {"pair": "Fe–Fe", "distance_Å": 6.35, "neighbours": 16, "spins": "half opposed", "J_meV": -1.7}, {"pair": "Fe–Fe", "distance_Å": 6.7, "neighbours": 8, "spins": "opposed", "J_meV": -2.8}]}, "structure": {"cell": {"a": 2.998, "c": 8.444}, "sites": [["Fe", "2a", 0, 0, 0], ["Al", "4e", 0, 0, 0.3462]], "relaxed_in": "r²SCAN", "starting_structure": "a calculated one, made by putting other elements into a structure from the Materials Project or the Crystallography Open Database and relaxing it with the learned potential PET-OMat"}, "ground_state": {"method": "r²SCAN", "program": "dft", "energy_above_hull_meV_per_atom": 0, "magnetic_order": "antiferromagnetic"}, "notes_on_the_results": {"notes": ["The state that began with all its spins parallel has lost its moments, and lies 18 meV per spin above this order in r²SCAN, which is far less than parallel spins do in the model. So its spins don't follow the model, and none of these values can be relied on.", "In this calculation it is a metal. The spins of Fe are given the atoms' own moments, by Hirshfeld's partitioning, since the DFT code's figure for the moment that turns with each is much smaller, or of the other sign. The magnons depend on that choice, and are rough.", "All of one atom's couplings add up to: Fe +173 meV. In such a sum each counts as positive where it favours this order. The model fades them out between 7 and 14 Å, and each sum is of the faded ones, though the chief couplings are given whole. In the model, parallel spins lie 279 meV per spin above this order, with the structure held.", "Cooled in UppASD, the model ends in a spiral or canted state, 0.33 meV per spin below this order. That gain is 0.4% of the cooled state's energy. In that state the Fe–Fe pairs at 4.72 Å that are opposed in this order have a mean cosine of 0.00, and the Fe–Fe pairs at 4.72 Å that are parallel in this order have a mean cosine of 0.00.", "In a classical Monte Carlo (UppASD) the cooled state orders at 279 K, against 667 K in mean field. Since that state isn't the collinear order that was calculated, neither of its temperatures is given as a value. Couplings from small turns may not hold so far from the calculated order, so they suggest only that turning some spins would lower it. In one direction its order has next to no stiffness, since its layers or chains are hardly coupled or since couplings cancel, and a lone layer or chain of such spins never quite orders. So the Monte Carlo's figure is only an estimate: the temperature at which the order spreads across the finite sample that was simulated, or across one of its layers. Whether and where the real crystal orders would depend on its anisotropy and on quantum fluctuations, which are left out.", "The response is on a k-mesh of 384 points, with a smearing of 0.05 eV. The DFT code warned that this mesh is coarse for partly filled bands, so the couplings may be far off.", "The remaining notes are on the crystal's structure and ground state.", "Learned potentials relaxed some other structures of this formula and put them higher, and DFT didn't calculate them, so one may still be lower."]}, "run_times": {"this_property": ["r²SCAN single point (6 atoms, 200 k-points, spin-polarised, light settings): 5 s on 4 vCPUs (AMD EPYC).", "r²SCAN single point with exchange couplings (6 atoms, 384 k-points, spin-polarised): 6.0 min on 4 vCPUs (Intel Xeon).", "UppASD, classical Heisenberg Monte Carlo temperature scan with the model's ground state and spin waves (2 spins and 302 couplings per cell, supercells of some thousands of spins): 4.0 min on 2 vCPUs (AMD EPYC).", "Together these used 32 vCPU-minutes."]}}